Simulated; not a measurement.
{"formula": "ScPd8Ga2", "space_group": "C2/m", "property": "electric field gradients and quadrupole couplings", "method": {"name": "r²SCAN", "program": "our DFT code", "known_error": "In our tests on 74 crystals, 83 quadrupole couplings of various elements lay typically 10% from the measured ones, and within 25% four times in five, though small ones can be far off."}, "notes": ["The gradients are for atoms at rest. Vzz is the tensor's principal value of largest size. A coupling is the size of eQVzz/h, for the isotope's tabulated quadrupole moment Q (Stone, IAEA, INDC(NDS)-0833, 2021). A site's number counts its element's sites in the structure's order."], "caution": "Some of these results are doubtful; see the notes after them.", "values": {"sites": {"Sc": {"Vzz_1e21_V_per_m2": -0.72, "asymmetry": 0.54, "isotope": "45Sc", "quadrupole_coupling_size_MHz": 3.85, "highest_NQR_line_MHz": 0.8}, "Pd1": {"Vzz_1e21_V_per_m2": 3.05, "asymmetry": 0.56, "isotope": "105Pd", "quadrupole_coupling_size_MHz": 48.6, "highest_NQR_line_MHz": 13.8}, "Pd2": {"Vzz_1e21_V_per_m2": 3.94, "asymmetry": 0.96, "isotope": "105Pd", "quadrupole_coupling_size_MHz": 62.8, "highest_NQR_line_MHz": 16.7}, "Pd3": {"Vzz_1e21_V_per_m2": -6.21, "asymmetry": 0.48, "isotope": "105Pd", "quadrupole_coupling_size_MHz": 99.1, "highest_NQR_line_MHz": 28.5}, "Pd4": {"Vzz_1e21_V_per_m2": 3.86, "asymmetry": 0.53, "isotope": "105Pd", "quadrupole_coupling_size_MHz": 61.7, "highest_NQR_line_MHz": 17.6}, "Ga": {"Vzz_1e21_V_per_m2": -3.64, "asymmetry": 0.89, "Vzz_axis": "at 16° to its shortest bond (to Pd)", "isotope": "69Ga", "quadrupole_coupling_size_MHz": 15.1, "highest_NQR_line_MHz": 8.46}}}, "structure": {"cell": {"a": 13.644, "b": 4.121, "c": 6.394, "beta": 112}, "sites": [["Sc", "2a", 0, 0, 0], ["Pd", "4i", 0.1057, 0, 0.4696], ["Pd", "4i", 0.1788, 0, 0.9325], ["Pd", "4i", 0.3454, 0, 0.7776], ["Pd", "4i", 0.4601, 0, 0.2711], ["Ga", "4i", 0.2854, 0, 0.3414]], "relaxed_in": "r²SCAN", "starting_structure": "a calculated one from the Alexandria database"}, "ground_state": {"method": "r²SCAN", "program": "our DFT code", "energy_above_hull_meV_per_atom": 63, "magnetic_order": "none"}, "notes_on_the_results": {"notes": ["By Löwdin's projections, Ga's p orbital along the axis of Vzz holds 0.78 electrons, and the two across it 0.71 each on average. These counts move charge from anions to cations, so they compare only between sites with like neighbours, and to about 0.03 electron. In our tests an imbalance of under 0.2 electron followed the gradient poorly.", "The gradient at Pd1, Pd2, Pd3 and Pd4 is what is left of large parts that cancel. In our repeats of gradients over 0.3 × 10²¹ V/m² that passed our other checks, our DFT code's and VASP's sizes differed by over a quarter at 3 of 36 sites of Pd and 12 of 55 of Pt.", "At Sc, Pd1, Pd2, Pd3 and Pd4, a coarser mesh of k-points may change the gradient by up to a quarter, or by 0.04 × 10²¹ V/m² where it is small.", "Where the asymmetry is near 1, Vzz's sign and axis say little."]}, "run_times": {"this_property": ["Our DFT code, r²SCAN single point with electric field gradients, 2 runs (11 atoms): 23 s (560 k-points) and 42 s (1,250 k-points) on 16 vCPUs (Intel Xeon).", "Our DFT code, r²SCAN single point (11 atoms, 560 k-points): 19 s on 16 vCPUs (AMD EPYC).", "Together these used 22 vCPU-minutes."]}}